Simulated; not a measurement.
{"formula": "NaSiBO4", "space_group": "P6_3", "property": "Raman spectrum", "method": {"name": "harmonic modes at Γ, from force constants, Born charges and Raman tensors by perturbation theory in r²SCAN, with Placzek's formula for a powder's areas at 532 nm and 300 K, off resonance", "program": "The DFT code, with our own scripts for the modes, their symmetries and their areas", "known_error": "In our tests on 40 insulators, half of 110 measured Raman lines were met within 1.4%, and nine in ten within 7%; the line of largest area was the one that is measured strongest in 8 of 10 crystals (whose spectra we took from memory), and no efficiency was set against a measured one."}, "notes": ["Strongest means of largest area. Widths aren't calculated, and a narrow line may stand taller.", "Only a few kinds of bond are examined in naming a mode's motion, so it may also stretch others.", "Stability away from Γ wasn't calculated.", "The remaining notes are on the crystal's structure and ground state.", "A real form can lie above another if it is made at high pressure or temperature. DFT can also misrank two forms, as r²SCAN puts rutile above anatase, and hcp Co above bcc.", "The gap in r²SCAN is typically 20 to 30% too narrow, by our tests."], "caution": "Some of these results are doubtful; see the notes after them.", "structure": {"cell": {"a": 8.031, "c": 7.693}, "sites": [["Na", "2a", 0, 0, 0], ["Na", "2b", "1/3", "2/3", 0.0326], ["Na", "2b", "1/3", "2/3", 0.464], ["Si", "6c", 0.0221, 0.339, 0.7187], ["B", "6c", 0.0184, 0.3383, 0.3387], ["O", "6c", 0.0731, 0.5295, 0.2642], ["O", "6c", 0.0933, 0.3677, 0.5184], ["O", "6c", 0.1127, 0.2521, 0.2401], ["O", "6c", 0.1903, 0.7902, 0.8401]], "relaxed_in": "r²SCAN", "starting_structure": "a calculated one from the Materials Project"}, "values": {"lines_allowed_by_symmetry": 61, "strongest_line_cm-1": 518, "strongest_line_percent_of_area": 19, "strongest_line_efficiency_1e-9_per_cm_per_sr": 12, "total_efficiency_1e-9_per_cm_per_sr": 61, "lines": [{"frequency_cm-1": 92, "symmetry": "E2", "area_percent_of_strongest": 1, "kinetic_energy_and_motion": "O 73%, Si 16%"}, {"frequency_cm-1": 123, "symmetry": "E1", "area_percent_of_strongest": 9, "kinetic_energy_and_motion": "O 85%"}, {"frequency_cm-1": 132, "symmetry": "A", "area_percent_of_strongest": 1, "kinetic_energy_and_motion": "Na 96%"}, {"frequency_cm-1": 138, "symmetry": "E2", "area_percent_of_strongest": "<1", "kinetic_energy_and_motion": "Na 95%"}, {"frequency_cm-1": 144, "symmetry": "E1", "area_percent_of_strongest": 2, "kinetic_energy_and_motion": "Na 87%"}, {"frequency_cm-1": 154, "symmetry": "A", "area_percent_of_strongest": 1, "kinetic_energy_and_motion": "Na 67%, O 27%"}, {"frequency_cm-1": 160, "symmetry": "E2", "area_percent_of_strongest": 2, "kinetic_energy_and_motion": "Na 82%"}, {"frequency_cm-1": 163, "symmetry": "E1", "area_percent_of_strongest": 2, "kinetic_energy_and_motion": "Na 46%, O 45%"}, {"frequency_cm-1": 186, "symmetry": "E1", "area_percent_of_strongest": 3, "kinetic_energy_and_motion": "Na 51%, O 43%"}, {"frequency_cm-1": 186, "symmetry": "E2", "area_percent_of_strongest": 4, "kinetic_energy_and_motion": "O 57%, Na 27%"}, {"frequency_cm-1": 188, "symmetry": "A", "area_percent_of_strongest": 7, "kinetic_energy_and_motion": "Na 84%"}, {"frequency_cm-1": 220, "symmetry": "E2", "area_percent_of_strongest": 3, "kinetic_energy_and_motion": "O 51%, Na 36%"}, {"frequency_cm-1": 220, "symmetry": "A", "area_percent_of_strongest": 28, "kinetic_energy_and_motion": "O 74%, Na 20%"}, {"frequency_cm-1": 247, "symmetry": "E1", "area_percent_of_strongest": 2, "kinetic_energy_and_motion": "O 48%, Na 35%"}, {"frequency_cm-1": 268, "symmetry": "A", "area_percent_of_strongest": 4, "kinetic_energy_and_motion": "O 68%, Si 16%"}, {"frequency_cm-1": 272, "symmetry": "E2", "area_percent_of_strongest": 3, "kinetic_energy_and_motion": "O 66%, Na 18%"}, {"frequency_cm-1": 277, "symmetry": "E1", "area_percent_of_strongest": 1, "kinetic_energy_and_motion": "O 65%, Si 18%, Na 15%"}, {"frequency_cm-1": 294, "symmetry": "A", "area_percent_of_strongest": 1, "kinetic_energy_and_motion": "O 71%, Si 18%"}, {"frequency_cm-1": 306, "symmetry": "E2", "area_percent_of_strongest": 5, "kinetic_energy_and_motion": "O 74%, Si 16%"}, {"frequency_cm-1": 311, "symmetry": "E1", "area_percent_of_strongest": 5, "kinetic_energy_and_motion": "O 55%, Na 30%"}, {"frequency_cm-1": 327, "symmetry": "E2", "area_percent_of_strongest": "<1", "kinetic_energy_and_motion": "O 76%"}, {"frequency_cm-1": 354, "symmetry": "A", "area_percent_of_strongest": 33, "kinetic_energy_and_motion": "O 94%"}, {"frequency_cm-1": 362, "symmetry": "E2", "area_percent_of_strongest": "<1", "kinetic_energy_and_motion": "O 66%, Na 17%"}, {"frequency_cm-1": 383, "symmetry": "E1", "area_percent_of_strongest": 2, "kinetic_energy_and_motion": "O 81%"}, {"frequency_cm-1": 386, "symmetry": "A", "area_percent_of_strongest": 16, "kinetic_energy_and_motion": "O 50%, Si 42%"}, {"frequency_cm-1": 408, "symmetry": "E2", "area_percent_of_strongest": 1, "kinetic_energy_and_motion": "O 80%, Si 16%"}, {"frequency_cm-1": 439, "symmetry": "A", "area_percent_of_strongest": 77, "kinetic_energy_and_motion": "O 89%"}, {"frequency_cm-1": 454, "symmetry": "E1", "area_percent_of_strongest": 4, "kinetic_energy_and_motion": "O 77%, Si 18%"}, {"frequency_cm-1": 467, "symmetry": "A", "area_percent_of_strongest": 71, "kinetic_energy_and_motion": "O 84%"}, {"frequency_cm-1": 480, "symmetry": "E2", "area_percent_of_strongest": "<1", "kinetic_energy_and_motion": "O 77%, Si 19%"}, {"frequency_cm-1": 493, "symmetry": "E1", "area_percent_of_strongest": 3, "kinetic_energy_and_motion": "O 92%"}, {"frequency_cm-1": 518, "symmetry": "A", "area_percent_of_strongest": 100, "kinetic_energy_and_motion": "O 86%"}, {"frequency_cm-1": 534, "symmetry": "E2", "area_percent_of_strongest": "<1", "kinetic_energy_and_motion": "O 81%"}, {"frequency_cm-1": 541, "symmetry": "E1", "area_percent_of_strongest": 2, "kinetic_energy_and_motion": "O 76%, Si 21%"}, {"frequency_cm-1": 561, "symmetry": "A", "area_percent_of_strongest": 3, "kinetic_energy_and_motion": "O 66%, Si 25%"}, {"frequency_cm-1": 572, "symmetry": "E2", "area_percent_of_strongest": 5, "kinetic_energy_and_motion": "O 69%, Si 25%"}, {"frequency_cm-1": 588, "symmetry": "A", "area_percent_of_strongest": 2, "kinetic_energy_and_motion": "O 75%, Si 19%"}, {"frequency_cm-1": 592, "symmetry": "E1", "area_percent_of_strongest": 2, "kinetic_energy_and_motion": "O 63%, Si 31%"}, {"frequency_cm-1": 629, "symmetry": "E2", "area_percent_of_strongest": "<1", "kinetic_energy_and_motion": "O 61%, Si 36%"}, {"frequency_cm-1": 635, "symmetry": "E1", "area_percent_of_strongest": "<1", "kinetic_energy_and_motion": "O 60%, Si 37%"}, {"frequency_cm-1": 791, "symmetry": "E1", "area_percent_of_strongest": "<1", "kinetic_energy_and_motion": "O 48%, B 48%"}, {"frequency_cm-1": 817, "symmetry": "E2", "area_percent_of_strongest": "<1", "kinetic_energy_and_motion": "O 57%, B 39%"}, {"frequency_cm-1": 858, "symmetry": "A", "area_percent_of_strongest": 5, "kinetic_energy_and_motion": "B 81%; stretches B–O"}, {"frequency_cm-1": 876, "symmetry": "E2", "area_percent_of_strongest": 5, "kinetic_energy_and_motion": "B 77%; stretches B–O"}, {"frequency_cm-1": 899, "symmetry": "E1", "area_percent_of_strongest": 4, "kinetic_energy_and_motion": "B 73%; stretches B–O"}, {"frequency_cm-1": 915, "symmetry": "E1", "area_percent_of_strongest": "<1", "kinetic_energy_and_motion": "B 67%, O 19%; stretches B–O"}, {"frequency_cm-1": 939, "symmetry": "A", "area_percent_of_strongest": "<1", "kinetic_energy_and_motion": "O 62%, B 23%, Si 15%; stretches B–O"}, {"frequency_cm-1": 940, "symmetry": "E2", "area_percent_of_strongest": 3, "kinetic_energy_and_motion": "B 51%, O 31%, Si 19%; stretches B–O"}, {"frequency_cm-1": 947, "symmetry": "E1", "area_percent_of_strongest": 4, "kinetic_energy_and_motion": "O 71%, Si 22%"}, {"frequency_cm-1": 948, "symmetry": "A", "area_percent_of_strongest": 5, "kinetic_energy_and_motion": "O 66%, Si 22%"}, {"frequency_cm-1": 959, "symmetry": "E2", "area_percent_of_strongest": 4, "kinetic_energy_and_motion": "O 66%, Si 25%"}, {"frequency_cm-1": 962, "symmetry": "A", "area_percent_of_strongest": 3, "kinetic_energy_and_motion": "O 62%, Si 35%"}, {"frequency_cm-1": 966, "symmetry": "E2", "area_percent_of_strongest": 9, "kinetic_energy_and_motion": "O 58%, Si 23%, B 19%"}, {"frequency_cm-1": 967, "symmetry": "E1", "area_percent_of_strongest": 6, "kinetic_energy_and_motion": "O 71%, Si 20%"}, {"frequency_cm-1": 976, "symmetry": "A", "area_percent_of_strongest": 2, "kinetic_energy_and_motion": "B 43%, O 37%, Si 20%"}, {"frequency_cm-1": 993, "symmetry": "A", "area_percent_of_strongest": 2, "kinetic_energy_and_motion": "B 71%, O 21%; stretches B–O"}, {"frequency_cm-1": 1048, "symmetry": "A", "area_percent_of_strongest": 53, "kinetic_energy_and_motion": "O 95%"}, {"frequency_cm-1": 1106, "symmetry": "E1", "area_percent_of_strongest": "<1", "kinetic_energy_and_motion": "O 55%, B 43%; stretches B–O"}, {"frequency_cm-1": 1107, "symmetry": "E2", "area_percent_of_strongest": "<1", "kinetic_energy_and_motion": "O 63%, B 25%; stretches B–O"}, {"frequency_cm-1": 1120, "symmetry": "E2", "area_percent_of_strongest": "<1", "kinetic_energy_and_motion": "O 66%, B 23%; stretches B–O"}, {"frequency_cm-1": 1127, "symmetry": "E1", "area_percent_of_strongest": "<1", "kinetic_energy_and_motion": "O 73%, Si 23%"}], "optical_modes_by_where_symmetry_allows_them": {"Raman": "21E2", "Raman and infrared": "20A + 20E1", "neither Raman nor infrared": "21B"}, "mean_electronic_permittivity": 2.53}, "ground_state": {"method": "r²SCAN", "program": "dft", "energy_above_hull_meV_per_atom": 9, "magnetic_order": "none"}, "notes_on_the_results": {"notes": ["The line at 439 cm⁻¹ is 77% as strong as the strongest, so the calculation's error could make them change places.", "In the vibration at 518 cm⁻¹, with the largest move of an atom taken as 0.1 Å, the first-order changes of length include 0.00 to +0.05 Å for B–O (1.46 to 1.48 Å long), −0.01 to +0.05 Å for Si–O (1.62 to 1.63 Å long) and −0.10 to +0.05 Å for Na–O (2.24 to 2.66 Å long, and changing most at 2.37).", "For the three strongest lines, the sites with at least 15% of the kinetic energy are: O4 (36%) and O3 (29%) in the A line at 518 cm⁻¹; O1 (50%) and O3 (22%) in the A line at 439 cm⁻¹; O1 (38%), O3 (24%) and O4 (18%) in the A line at 467 cm⁻¹. An element's sites are numbered in the structure's order.", "Polar modes are given at their transverse frequencies, with only the Raman area that is scattered within about 15 cm⁻¹ of those. Their longitudinal and oblique waves scatter at other frequencies, up to 1178 cm⁻¹, and are left out of the lines, the total and the shares.", "The remaining notes are on the crystal's structure and ground state.", "The crystal lies 9 meV per atom above another structure of this formula, in space group P2_1/c."]}, "run_times": {"this_property": ["r²SCAN DFPT Γ-point phonons, permittivity and Born charges with their ground state (42 atoms, 3×3×3 k-mesh): 9.8 min on 16 vCPUs (AMD EPYC).", "r²SCAN DFPT Raman tensors and χ⁽²⁾ with their ground state (42 atoms, 2×2×2 k-mesh, 3×3×3 k-mesh for the density and further k-points of its own for the field's response): 1.9 min on 16 vCPUs (Intel Xeon).", "Together these used 3.1 vCPU-hours."]}}